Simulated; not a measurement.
{"material": "amorphous Si₁O₀.₈N₀.₈ on SiGe₃", "family": "amorphous insulators on silicon, germanium and other cubic channels", "design": {"channel": "SiGe3", "host": "Si", "guest": null, "share": 0.4, "nitrogen": 0.5}, "what": "one periodic stack of amorphous Si₁O₀.₈N₀.₈ and SiGe₃(001), with two interfaces", "formula": "Ge64N52O52Si81", "method": "A stack is periodic, with two abrupt interfaces on SiGe₃(001), and has no native oxide, interlayer, hydrogen or fixed charge. The insulator has just enough extra anions to take the electrons of the faces' cut bonds. The channel is an unstrained, ordered cell of eight atoms, and not a random alloy. The insulator was melted and quenched between the faces by the learned potential PET-MAD, with every mass set to 25 u, under restraints that keep the channel whole, its back bonds free of anions, the anions apart and the film unpolarised. Then r²SCAN relaxed it for up to about eight steps at one k-point, with the channel's inner planes held, and lined up the two sides by the potentials at their atoms. The insulator's edges are medians over 5 cells of the glass alone, which PET-MAD quenched and r²SCAN relaxed. They are from PBE0 with 1/ε∞ of exact exchange, in one snapshot of PET-MAD's zero-point and 300 K vibrations. The channel's edges are HSE06's at r²SCAN's lattice, with the valence edge raised as spin–orbit coupling raises r²SCAN's. The code is our DFT code, but for the channel's lattice and spin–orbit shift and the glass's ε∞, which are VASP's.", "check_against_measurements": {"summary": "This method failed its check, against internal photoemission from one group on 12 channels and photoemission from seven groups on silicon. Between channels, a change in the insulator's conduction edge over the channel's valence edge was 0.68 eV off (root mean square), where 0.5 was allowed and predicting no change gives 0.70. A change of insulator was 0.69 eV off for electrons, against 0.64, and 0.87 for holes, against 0.92. Without silica, both were about twice as far off as predicting no change. Against internal photoemission, the conduction edges of insulators other than silica lay 0.5 eV too low on silicon, on average, and 0.5 eV too high on germanium. Barriers for holes were 0.7 eV too high on average, and Al₂O₃'s and HfO₂'s on silicon 0.9 to 2.3 eV too high. Nine of the alloy channels weren't compared, SiGe among them. The channel's gap, which the barrier for electrons subtracts, is unchecked, as are the density, the permittivity and the bonds.", "properties": {}}, "caveats": ["The potential feels no long-range field, and it sets where the ions near the interface end up, and so the interface's dipole. Melting eight pairs again in r²SCAN moved their mean barriers by up to 0.7 eV, and the standard errors leave that out.", "A stack has a gap if r²SCAN gives it over 0.3 eV at its one k-point. The others are averaged in, and the mean is unsound if they are the majority.", "By our own rule, a cell is partly crystallised if its cations' strongest Bragg peak is over half a perfect crystal's. Glassy ones have 0.15 to 0.4 of it, and some lie between.", "The hybrid's gaps of these glasses can miss those of real films by about 2 eV either way. Silica's is 9.9 eV against a measured 8.9 (Afanas'ev and Stesmans, 2000)."], "this_stack": {"electron_barrier_ev": null, "hole_barrier_ev": null, "r2scan_gap_at_one_k_point_ev": 0.065}, "mean_of_all_stacks": {"electron_barrier_ev": null, "hole_barrier_ev": null, "percent_with_a_gap": 10.0}, "partly_crystallised": false, "strongest_bragg_peak_of_the_cations": 0.266, "mean_atom_of_the_channel_faces": {"bonds_to_insulator_anions": 1.5, "bonds_to_insulator_cations": 0.188, "bonds_along_the_face": 0.125, "share_with_under_four_bonds": 0.375}, "largest_force_left_ev_angstrom": 0.24, "quench_ps": 13.8, "structure_from_learned_potential": {"lattice_angstrom": [[11.229, 0.0, 0.0], [0.0, 11.229, 0.0], [0.0, 0.0, 33.627]], "sites_fractional": [["Ge", 0.0508, 0.0283, 0.4132], ["Ge", 0.2563, 0.2277, 0.422], ["Ge", 0.0165, 0.5017, 0.4137], ["Ge", 0.2372, 0.7172, 0.414], ["Ge", 0.5578, 0.0324, 0.4251], ["Ge", 0.7361, 0.1928, 0.422], ["Ge", 0.5206, 0.4906, 0.4199], ["Ge", 0.7127, 0.7271, 0.4137], ["Ge", 0.3977, 0.1179, 0.3786], ["Ge", 0.3844, 0.6069, 0.3754], ["Ge", 0.8887, 0.1271, 0.3734], ["Ge", 0.8715, 0.6199, 0.376], ["Si", 0.1395, 0.3675, 0.3767], ["Si", 0.1381, 0.8707, 0.3742], ["Si", 0.645, 0.3611, 0.38], ["Si", 0.6273, 0.8869, 0.3746], ["Si", 0.2586, 0.0015, 0.3357], ["Si", 0.2503, 0.4955, 0.3343], ["Si", 0.7571, 0.0003, 0.3339], ["Si", 0.7489, 0.4942, 0.3355], ["Ge", 0.0072, 0.2582, 0.3334], ["Ge", 0.9991, 0.7526, 0.3353], ["Ge", 0.507, 0.2553, 0.336], ["Ge", 0.5009, 0.7539, 0.3356], ["Ge", 0.1264, 0.1236, 0.2922], ["Ge", 0.3736, 0.3764, 0.2922], ["Ge", 0.1264, 0.6236, 0.2922], ["Ge", 0.3736, 0.8764, 0.2922], ["Ge", 0.6264, 0.1236, 0.2922], ["Ge", 0.8736, 0.3764, 0.2922], ["Ge", 0.6264, 0.6236, 0.2922], ["Ge", 0.8736, 0.8764, 0.2922], ["Ge", 0.0014, 0.9986, 0.2495], ["Ge", 0.2486, 0.2514, 0.2495], ["Ge", 0.0014, 0.4986, 0.2495], ["Ge", 0.2486, 0.7514, 0.2495], ["Ge", 0.5014, 0.9986, 0.2495], ["Ge", 0.7486, 0.2514, 0.2495], ["Ge", 0.5014, 0.4986, 0.2495], ["Ge", 0.7486, 0.7514, 0.2495], ["Ge", 0.3736, 0.1236, 0.2078], ["Ge", 0.3736, 0.6236, 0.2078], ["Ge", 0.8736, 0.1236, 0.2078], ["Ge", 0.8736, 0.6236, 0.2078], ["Si", 0.1264, 0.3764, 0.2078], ["Si", 0.1264, 0.8764, 0.2078], ["Si", 0.6264, 0.3764, 0.2078], ["Si", 0.6264, 0.8764, 0.2078], ["Si", 0.2486, 0.9986, 0.167], ["Si", 0.2486, 0.4986, 0.167], ["Si", 0.7486, 0.9986, 0.167], ["Si", 0.7486, 0.4986, 0.167], ["Ge", 0.0014, 0.2514, 0.167], ["Ge", 0.0014, 0.7514, 0.167], ["Ge", 0.5014, 0.2514, 0.167], ["Ge", 0.5014, 0.7514, 0.167], ["Ge", 0.1264, 0.1236, 0.1252], ["Ge", 0.3736, 0.3764, 0.1252], ["Ge", 0.1264, 0.6236, 0.1252], ["Ge", 0.3736, 0.8764, 0.1252], ["Ge", 0.6264, 0.1236, 0.1252], ["Ge", 0.8736, 0.3764, 0.1252], ["Ge", 0.6264, 0.6236, 0.1252], ["Ge", 0.8736, 0.8764, 0.1252], ["Ge", 0.9972, 0.0065, 0.0775], ["Ge", 0.253, 0.2451, 0.0826], ["Ge", 0.0042, 0.4927, 0.0814], ["Ge", 0.2461, 0.761, 0.0808], ["Ge", 0.4946, 0.0049, 0.0819], ["Ge", 0.7534, 0.2482, 0.0791], ["Ge", 0.4957, 0.5044, 0.0811], ["Ge", 0.7544, 0.7487, 0.0841], ["Ge", 0.3793, 0.1369, 0.0346], ["Ge", 0.3669, 0.635, 0.0382], ["Ge", 0.8734, 0.1294, 0.0282], ["Ge", 0.8834, 0.6272, 0.0406], ["Si", 0.1308, 0.3633, 0.0412], ["Si", 0.1463, 0.903, 0.0361], ["Si", 0.6172, 0.3701, 0.0409], ["Si", 0.6282, 0.8779, 0.0474], ["Si", 0.2515, 0.0383, 0.9841], ["Si", 0.2584, 0.4837, 0.0028], ["Si", 0.7064, 0.0052, 0.9981], ["Si", 0.7127, 0.5315, 0.0116], ["Ge", 0.0717, 0.2227, 0.986], ["Ge", 0.0158, 0.7683, 0.0042], ["Ge", 0.4818, 0.288, 0.9863], ["Ge", 0.523, 0.749, 0.0016], ["N", 0.0884, 0.9895, 0.6784], ["O", 0.1477, 0.2383, 0.8602], ["O", 0.48, 0.7921, 0.4861], ["Si", 0.8909, 0.9361, 0.5597], ["N", 0.3091, 0.6013, 0.575], ["Si", 0.8567, 0.7873, 0.4903], ["O", 0.6764, 0.8437, 0.7583], ["N", 0.6035, 0.6119, 0.5222], ["O", 0.435, 0.8899, 0.872], ["Si", 0.398, 0.6687, 0.7796], ["Si", 0.5884, 0.4554, 0.6584], ["O", 0.5726, 0.2181, 0.6002], ["N", 0.3394, 0.9961, 0.9416], ["Si", 0.3637, 0.5329, 0.6188], ["O", 0.9915, 0.7777, 0.4709], ["Si", 0.7747, 0.0621, 0.7393], ["O", 0.1344, 0.1077, 0.7488], ["N", 0.6332, 0.9962, 0.6305], ["N", 0.1615, 0.1055, 0.4447], ["O", 0.2841, 0.4733, 0.5037], ["N", 0.8223, 0.2059, 0.473], ["O", 0.5706, 0.0567, 0.9841], ["N", 0.1075, 0.3583, 0.7553], ["O", 0.9376, 0.4964, 0.715], ["N", 0.217, 0.0786, 0.5382], ["N", 0.7333, 0.4866, 0.8979], ["N", 0.0138, 0.7813, 0.9541], ["O", 0.1484, 0.4486, 0.8931], ["Si", 0.8667, 0.3549, 0.4866], ["Si", 0.734, 0.896, 0.8003], ["Si", 0.0832, 0.4797, 0.9357], ["O", 0.0706, 0.7922, 0.6331], ["N", 0.855, 0.6442, 0.5125], ["Si", 0.256, 0.103, 0.4878], ["N", 0.0379, 0.2254, 0.5842], ["Si", 0.6072, 0.4954, 0.8753], ["Si", 0.1304, 0.7477, 0.7754], ["N", 0.1956, 0.4925, 0.697], ["N", 0.9554, 0.553, 0.9234], ["N", 0.7944, 0.7552, 0.81], ["O", 0.2614, 0.6246, 0.8635], ["N", 0.2978, 0.3983, 0.6356], ["Si", 0.941, 0.0198, 0.6717], ["N", 0.8584, 0.9318, 0.5113], ["O", 0.2696, 0.8389, 0.6771], ["Si", 0.1115, 0.6962, 0.4769], ["O", 0.9138, 0.7622, 0.8821], ["O", 0.9617, 0.5738, 0.5821], ["N", 0.3766, 0.3469, 0.846], ["N", 0.484, 0.4633, 0.6961], ["N", 0.9145, 0.0368, 0.7213], ["Si", 0.2996, 0.9846, 0.5696], ["Si", 0.9204, 0.7061, 0.8374], ["N", 0.3747, 0.6659, 0.7285], ["Si", 0.0724, 0.1113, 0.5537], ["Si", 0.3179, 0.9655, 0.8857], ["N", 0.0614, 0.3202, 0.942], ["Si", 0.3861, 0.7583, 0.6862], ["Si", 0.57, 0.9783, 0.6775], ["O", 0.6831, 0.0016, 0.7059], ["O", 0.5464, 0.6824, 0.7856], ["N", 0.3713, 0.6318, 0.6565], ["N", 0.3119, 0.2413, 0.4753], ["Si", 0.8447, 0.5293, 0.6153], ["O", 0.4689, 0.4152, 0.4624], ["N", 0.7232, 0.7835, 0.4659], ["O", 0.075, 0.2855, 0.6624], ["O", 0.8881, 0.8042, 0.579], ["Si", 0.9176, 0.7023, 0.9262], ["O", 0.1666, 0.5404, 0.9696], ["Si", 0.5219, 0.0899, 0.6157], ["Si", 0.7924, 0.5028, 0.712], ["O", 0.8712, 0.6579, 0.6408], ["Si", 0.1965, 0.2412, 0.7515], ["Si", 0.7806, 0.0234, 0.6243], ["N", 0.5155, 0.474, 0.6094], ["O", 0.1468, 0.4315, 0.5685], ["O", 0.9042, 0.5624, 0.8428], ["Si", 0.8729, 0.4839, 0.8833], ["Si", 0.3662, 0.5201, 0.8531], ["O", 0.56, 0.0369, 0.9078], ["Si", 0.4075, 0.2307, 0.6757], ["N", 0.243, 0.7723, 0.468], ["N", 0.2833, 0.257, 0.7041], ["N", 0.3264, 0.8473, 0.5454], ["Si", 0.9671, 0.2528, 0.6302], ["N", 0.5952, 0.6262, 0.4366], ["Si", 0.497, 0.9835, 0.9482], ["Si", 0.1987, 0.3548, 0.6741], ["O", 0.5779, 0.2007, 0.8286], ["N", 0.7336, 0.4925, 0.6625], ["N", 0.9166, 0.3884, 0.6135], ["Si", 0.6862, 0.7046, 0.7717], ["Si", 0.0119, 0.3733, 0.5717], ["O", 0.6697, 0.8446, 0.8884], ["Si", 0.6895, 0.825, 0.9357], ["Si", 0.4744, 0.3216, 0.588], ["Si", 0.1648, 0.8927, 0.6491], ["O", 0.9294, 0.9977, 0.4455], ["O", 0.2764, 0.2098, 0.792], ["O", 0.7788, 0.7153, 0.9427], ["O", 0.0963, 0.6243, 0.7528], ["Si", 0.3823, 0.363, 0.498], ["O", 0.7273, 0.3911, 0.7347], ["O", 0.0216, 0.9874, 0.5722], ["N", 0.2769, 0.7577, 0.7961], ["N", 0.9506, 0.4119, 0.5265], ["O", 0.3793, 0.5448, 0.8043], ["O", 0.4274, 0.0409, 0.583], ["O", 0.9995, 0.1305, 0.5121], ["Si", 0.3489, 0.8497, 0.4934], ["N", 0.6668, 0.1717, 0.754], ["O", 0.7413, 0.6166, 0.7387], ["N", 0.1229, 0.6091, 0.4349], ["O", 0.3506, 0.9905, 0.4817], ["N", 0.5435, 0.8349, 0.9547], ["O", 0.2166, 0.867, 0.8737], ["N", 0.8646, 0.9113, 0.6467], ["N", 0.4758, 0.5495, 0.8852], ["Si", 0.2813, 0.2242, 0.8401], ["N", 0.6184, 0.9716, 0.8253], ["Si", 0.3424, 0.5436, 0.6986], ["Si", 0.5105, 0.3299, 0.8194], ["O", 0.9326, 0.4113, 0.4474], ["Si", 0.8945, 0.0684, 0.4858], ["N", 0.1069, 0.622, 0.5209], ["O", 0.2312, 0.9547, 0.6109], ["O", 0.6087, 0.4279, 0.8321], ["Si", 0.0794, 0.4884, 0.7337], ["N", 0.7927, 0.0324, 0.7894], ["O", 0.7588, 0.9378, 0.9588], ["Si", 0.591, 0.5997, 0.5753], ["N", 0.4695, 0.095, 0.6659], ["N", 0.5184, 0.7226, 0.5898], ["O", 0.3582, 0.3969, 0.9852], ["O", 0.3167, 0.094, 0.8625], ["N", 0.7323, 0.5414, 0.5779], ["N", 0.0648, 0.7432, 0.8222], ["N", 0.4383, 0.3337, 0.5421], ["Si", 0.3881, 0.7295, 0.5692], ["Si", 0.2142, 0.5285, 0.5411], ["N", 0.5292, 0.3293, 0.6927], ["O", 0.5079, 0.3388, 0.7707], ["N", 0.3756, 0.2934, 0.6284], ["Si", 0.9257, 0.7838, 0.626], ["Si", 0.612, 0.3067, 0.7392], ["Si", 0.5946, 0.7031, 0.4812], ["Si", 0.0651, 0.998, 0.7301], ["Si", 0.0728, 0.3232, 0.8886], ["Si", 0.6569, 0.1076, 0.8023], ["O", 0.9379, 0.3529, 0.8746], ["O", 0.7945, 0.0309, 0.5767], ["O", 0.4997, 0.8515, 0.6858], ["O", 0.7425, 0.428, 0.4966], ["Si", 0.9695, 0.5703, 0.5344], ["N", 0.611, 0.6181, 0.996], ["Si", 0.5711, 0.9386, 0.8712], ["N", 0.8773, 0.136, 0.6453], ["Si", 0.7408, 0.5465, 0.5253], ["Si", 0.2094, 0.7471, 0.8438], ["O", 0.0911, 0.8688, 0.7509]]}, "structure_after_r2scan": {"lattice_angstrom": [[11.229, 0.0, 0.0], [0.0, 11.229, 0.0], [0.0, 0.0, 33.627]], "sites_fractional": [["Ge", 0.0396, 0.0268, 0.4148], ["Ge", 0.2486, 0.2246, 0.4243], ["Ge", 0.0063, 0.4991, 0.415], ["Ge", 0.2259, 0.7152, 0.4159], ["Ge", 0.5516, 0.0283, 0.429], ["Ge", 0.7251, 0.1901, 0.4234], ["Ge", 0.511, 0.4887, 0.4214], ["Ge", 0.7017, 0.7253, 0.4157], ["Ge", 0.394, 0.1137, 0.3797], ["Ge", 0.3765, 0.6078, 0.3767], ["Ge", 0.8803, 0.1276, 0.374], ["Ge", 0.8635, 0.6199, 0.3768], ["Si", 0.1332, 0.3671, 0.3775], ["Si", 0.1311, 0.8702, 0.3752], ["Si", 0.6386, 0.3602, 0.3812], ["Si", 0.6201, 0.8879, 0.3752], ["Si", 0.2554, 0.9999, 0.3365], ["Si", 0.247, 0.494, 0.3347], ["Si", 0.7534, 0.9968, 0.3342], ["Si", 0.7444, 0.492, 0.3361], ["Ge", 0.0043, 0.2544, 0.3341], ["Ge", 0.9959, 0.7504, 0.3358], ["Ge", 0.5029, 0.252, 0.3366], ["Ge", 0.4989, 0.7517, 0.3362], ["Ge", 0.1264, 0.1236, 0.2922], ["Ge", 0.3736, 0.3764, 0.2922], ["Ge", 0.1264, 0.6236, 0.2922], ["Ge", 0.3736, 0.8764, 0.2922], ["Ge", 0.6264, 0.1236, 0.2922], ["Ge", 0.8736, 0.3764, 0.2922], ["Ge", 0.6264, 0.6236, 0.2922], ["Ge", 0.8736, 0.8764, 0.2922], ["Ge", 0.0014, 0.9986, 0.2495], ["Ge", 0.2486, 0.2514, 0.2495], ["Ge", 0.0014, 0.4986, 0.2495], ["Ge", 0.2486, 0.7514, 0.2495], ["Ge", 0.5014, 0.9986, 0.2495], ["Ge", 0.7486, 0.2514, 0.2495], ["Ge", 0.5014, 0.4986, 0.2495], ["Ge", 0.7486, 0.7514, 0.2495], ["Ge", 0.3736, 0.1236, 0.2078], ["Ge", 0.3736, 0.6236, 0.2078], ["Ge", 0.8736, 0.1236, 0.2078], ["Ge", 0.8736, 0.6236, 0.2078], ["Si", 0.1264, 0.3764, 0.2078], ["Si", 0.1264, 0.8764, 0.2078], ["Si", 0.6264, 0.3764, 0.2078], ["Si", 0.6264, 0.8764, 0.2078], ["Si", 0.2486, 0.9986, 0.167], ["Si", 0.2486, 0.4986, 0.167], ["Si", 0.7486, 0.9986, 0.167], ["Si", 0.7486, 0.4986, 0.167], ["Ge", 0.0014, 0.2514, 0.167], ["Ge", 0.0014, 0.7514, 0.167], ["Ge", 0.5014, 0.2514, 0.167], ["Ge", 0.5014, 0.7514, 0.167], ["Ge", 0.1264, 0.1236, 0.1252], ["Ge", 0.3736, 0.3764, 0.1252], ["Ge", 0.1264, 0.6236, 0.1252], ["Ge", 0.3736, 0.8764, 0.1252], ["Ge", 0.6264, 0.1236, 0.1252], ["Ge", 0.8736, 0.3764, 0.1252], ["Ge", 0.6264, 0.6236, 0.1252], ["Ge", 0.8736, 0.8764, 0.1252], ["Ge", 0.9934, 0.0082, 0.0781], ["Ge", 0.2483, 0.2492, 0.0839], ["Ge", 0.9996, 0.4956, 0.0806], ["Ge", 0.2442, 0.7602, 0.0817], ["Ge", 0.4974, 0.0018, 0.0828], ["Ge", 0.753, 0.25, 0.0788], ["Ge", 0.4932, 0.5061, 0.0805], ["Ge", 0.7535, 0.7491, 0.0833], ["Ge", 0.3621, 0.1201, 0.0382], ["Ge", 0.3615, 0.6342, 0.0377], ["Ge", 0.8678, 0.1297, 0.0275], ["Ge", 0.8762, 0.6257, 0.0373], ["Si", 0.1272, 0.3648, 0.0413], ["Si", 0.1418, 0.902, 0.0375], ["Si", 0.6338, 0.3874, 0.0387], ["Si", 0.6276, 0.8772, 0.0459], ["Si", 0.2343, 0.039, 0.9853], ["Si", 0.2571, 0.4798, 0.0023], ["Si", 0.6958, 0.0118, 0.9967], ["Si", 0.7132, 0.5375, 0.9965], ["Ge", 0.0604, 0.224, 0.9886], ["Ge", 0.0106, 0.7705, 0.0056], ["Ge", 0.4632, 0.2929, 0.0103], ["Ge", 0.5178, 0.7478, 0.0025], ["N", 0.0679, 0.9857, 0.6811], ["O", 0.1263, 0.2383, 0.8616], ["O", 0.4638, 0.7886, 0.4868], ["Si", 0.8754, 0.9337, 0.5618], ["N", 0.2923, 0.5969, 0.5771], ["Si", 0.8431, 0.7849, 0.4925], ["O", 0.6591, 0.8379, 0.7597], ["N", 0.5884, 0.6093, 0.5235], ["O", 0.4143, 0.8864, 0.8747], ["Si", 0.3782, 0.6669, 0.7826], ["Si", 0.5684, 0.4528, 0.6613], ["O", 0.5534, 0.2156, 0.6029], ["N", 0.3251, 0.9978, 0.9435], ["Si", 0.3454, 0.5299, 0.6212], ["O", 0.9763, 0.7726, 0.472], ["Si", 0.7537, 0.0597, 0.7417], ["O", 0.1141, 0.1054, 0.7512], ["N", 0.6133, 0.9936, 0.6327], ["N", 0.1508, 0.1046, 0.4459], ["O", 0.27, 0.4713, 0.5051], ["N", 0.8107, 0.2037, 0.4737], ["O", 0.5591, 0.0676, 0.9835], ["N", 0.0895, 0.3571, 0.7565], ["O", 0.9185, 0.4941, 0.7169], ["N", 0.2001, 0.076, 0.5407], ["N", 0.7137, 0.4846, 0.9093], ["N", 0.0072, 0.7874, 0.9552], ["O", 0.1251, 0.4505, 0.8927], ["Si", 0.853, 0.3535, 0.4877], ["Si", 0.7136, 0.8908, 0.8021], ["Si", 0.0725, 0.4795, 0.9372], ["O", 0.0513, 0.7876, 0.6362], ["N", 0.8398, 0.6421, 0.5146], ["Si", 0.2414, 0.1011, 0.4907], ["N", 0.0173, 0.2256, 0.586], ["Si", 0.5892, 0.4878, 0.8836], ["Si", 0.109, 0.745, 0.7784], ["N", 0.1766, 0.4889, 0.6995], ["N", 0.9413, 0.5547, 0.9289], ["N", 0.774, 0.75, 0.8125], ["O", 0.2455, 0.6249, 0.8675], ["N", 0.2786, 0.3947, 0.6379], ["Si", 0.9203, 0.0157, 0.674], ["N", 0.8473, 0.93, 0.5129], ["O", 0.2495, 0.8352, 0.6801], ["Si", 0.0975, 0.6933, 0.4785], ["O", 0.8954, 0.762, 0.8852], ["O", 0.9488, 0.56, 0.5835], ["N", 0.3587, 0.3443, 0.8493], ["N", 0.4629, 0.4577, 0.6981], ["N", 0.8937, 0.0341, 0.7237], ["Si", 0.2806, 0.9802, 0.5723], ["Si", 0.8978, 0.7021, 0.8409], ["N", 0.3541, 0.6634, 0.7315], ["Si", 0.0551, 0.1118, 0.5561], ["Si", 0.2978, 0.9636, 0.8877], ["N", 0.0549, 0.3204, 0.9441], ["Si", 0.3665, 0.7553, 0.6891], ["Si", 0.5507, 0.9754, 0.6797], ["O", 0.6634, 0.9993, 0.7082], ["O", 0.5271, 0.6798, 0.7882], ["N", 0.3527, 0.6284, 0.6593], ["N", 0.3001, 0.2389, 0.4778], ["Si", 0.8233, 0.5231, 0.6178], ["O", 0.4531, 0.4121, 0.4628], ["N", 0.7094, 0.7823, 0.4678], ["O", 0.0557, 0.2817, 0.6644], ["O", 0.8751, 0.801, 0.5806], ["Si", 0.907, 0.7065, 0.9295], ["O", 0.1696, 0.5355, 0.9679], ["Si", 0.5022, 0.0873, 0.6182], ["Si", 0.7732, 0.4994, 0.7139], ["O", 0.8532, 0.6529, 0.6411], ["Si", 0.1778, 0.2377, 0.7535], ["Si", 0.7608, 0.0194, 0.626], ["N", 0.4976, 0.4711, 0.6121], ["O", 0.1317, 0.4245, 0.5692], ["O", 0.8745, 0.5599, 0.8494], ["Si", 0.8517, 0.4825, 0.8904], ["Si", 0.349, 0.5193, 0.8567], ["O", 0.5429, 0.0356, 0.9078], ["Si", 0.3886, 0.2272, 0.6786], ["N", 0.2284, 0.7707, 0.4696], ["N", 0.263, 0.254, 0.7064], ["N", 0.3105, 0.8444, 0.5473], ["Si", 0.9473, 0.2488, 0.6321], ["N", 0.5842, 0.6251, 0.4378], ["Si", 0.4831, 0.9862, 0.9491], ["Si", 0.1784, 0.3512, 0.6763], ["O", 0.5539, 0.1915, 0.8309], ["N", 0.7135, 0.4908, 0.6646], ["N", 0.8948, 0.384, 0.6164], ["Si", 0.667, 0.6999, 0.7743], ["Si", 0.992, 0.3765, 0.5746], ["O", 0.6523, 0.8417, 0.8893], ["Si", 0.6775, 0.8314, 0.9365], ["Si", 0.4569, 0.3202, 0.5907], ["Si", 0.1452, 0.8887, 0.652], ["O", 0.9178, 0.9965, 0.4468], ["O", 0.2573, 0.2094, 0.7942], ["O", 0.768, 0.7238, 0.9472], ["O", 0.0757, 0.623, 0.7547], ["Si", 0.3695, 0.3625, 0.5], ["O", 0.7114, 0.3854, 0.7361], ["O", 0.004, 0.9882, 0.5746], ["N", 0.255, 0.7537, 0.7991], ["N", 0.9325, 0.4094, 0.528], ["O", 0.3624, 0.5437, 0.8082], ["O", 0.4076, 0.0383, 0.5856], ["O", 0.9869, 0.1287, 0.5134], ["Si", 0.3339, 0.8475, 0.4957], ["N", 0.6453, 0.1685, 0.7568], ["O", 0.7207, 0.611, 0.7411], ["N", 0.1113, 0.6077, 0.4361], ["O", 0.3342, 0.9882, 0.484], ["N", 0.5333, 0.8407, 0.9567], ["O", 0.1957, 0.8657, 0.876], ["N", 0.8446, 0.9072, 0.6485], ["N", 0.458, 0.5451, 0.8896], ["Si", 0.2617, 0.2235, 0.8425], ["N", 0.5945, 0.9641, 0.8262], ["Si", 0.3233, 0.5413, 0.7015], ["Si", 0.4952, 0.3255, 0.8246], ["O", 0.9208, 0.4094, 0.4483], ["Si", 0.8819, 0.0663, 0.4874], ["N", 0.092, 0.6181, 0.5223], ["O", 0.2119, 0.9481, 0.6133], ["O", 0.5985, 0.4123, 0.8423], ["Si", 0.0594, 0.4884, 0.7353], ["N", 0.7707, 0.028, 0.7916], ["O", 0.7462, 0.9493, 0.9563], ["Si", 0.574, 0.5948, 0.5767], ["N", 0.4494, 0.0919, 0.6681], ["N", 0.5026, 0.7184, 0.5907], ["O", 0.3638, 0.3909, 0.9853], ["O", 0.2949, 0.0921, 0.8647], ["N", 0.7148, 0.5364, 0.5793], ["N", 0.0436, 0.7353, 0.8253], ["N", 0.4265, 0.3369, 0.5443], ["Si", 0.3709, 0.7262, 0.5717], ["Si", 0.1989, 0.524, 0.5429], ["N", 0.5084, 0.3259, 0.6966], ["O", 0.499, 0.3469, 0.7763], ["N", 0.3572, 0.2921, 0.6311], ["Si", 0.907, 0.7806, 0.6281], ["Si", 0.5942, 0.3051, 0.7429], ["Si", 0.5801, 0.7014, 0.483], ["Si", 0.0437, 0.9954, 0.7328], ["Si", 0.053, 0.3225, 0.8909], ["Si", 0.6334, 0.1005, 0.8041], ["O", 0.9147, 0.3514, 0.8804], ["O", 0.7749, 0.0248, 0.5784], ["O", 0.4802, 0.8485, 0.6879], ["O", 0.7278, 0.4275, 0.4962], ["Si", 0.9544, 0.5668, 0.5357], ["N", 0.5876, 0.6067, 0.9935], ["Si", 0.5507, 0.9336, 0.8723], ["N", 0.8573, 0.1314, 0.6471], ["Si", 0.7255, 0.5428, 0.5266], ["Si", 0.1888, 0.7437, 0.8467], ["O", 0.0691, 0.8667, 0.7542]]}, "definitions": "The barrier for holes is the channel's valence edge less the insulator's, and that for electrons is the insulator's conduction edge less the channel's. By our own rule, the glass's valence edge passes over one filled level for every 20 anions, which in oxides usually puts it 0.2 to 0.7 eV under the highest, and with nitrogen can put it further. Its conduction edge passes over up to as many empty levels that are spread over fewer than ten atoms.", "notes_on_the_results": {"why_null": "Most of this design's stacks have no gap, so charge can cross their interfaces and pin the line-up. The mean barriers are left null, as are those of each stack with no gap."}, "run_times": ["r²SCAN and HSE06 on the channel's crystal in our DFT code (8 atoms): 227 s on 16 vCPUs (AMD EPYC).", "melt, quench and vibrations of the glass with PET-MAD, 6 runs (125 atoms): 1,807 to 3,124 s each on 4 vCPUs (AMD EPYC).", "r²SCAN relaxation of the glass in our DFT code, 5 runs (125 atoms): 89 to 434 s each on 16 vCPUs (AMD EPYC).", "levels of the glass in our DFT code, once with HSE06 and twice with dielectric-dependent PBE0, 5 runs (125 atoms): 281 to 481 s each on 16 vCPUs (AMD EPYC, Intel Xeon).", "r²SCAN relaxation of the glass in our DFT code, with no result: 279 s on 16 vCPUs (AMD EPYC).", "melt and quench of the insulator on the channel with PET-MAD, 10 runs (249 atoms): 1,032 to 2,041 s each on 16 vCPUs (AMD EPYC).", "r²SCAN relaxation of the stack in our DFT code, 10 runs (249 atoms): 217 to 442 s each on 16 vCPUs (AMD EPYC, Intel Xeon)."]}